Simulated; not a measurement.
{"formula": "RbCaLaBr6", "space_group": "P-31c", "property": "band gap", "method": {"name": "HSE06, without phonons or spin–orbit coupling, but for the values that name the coupling", "program": "dft"}, "notes": ["HSE06's band edges were sought on its k-mesh, at points where the ground state's bands lie at or near their edges, and where its own levels pointed to a narrower gap. So a place that symmetry doesn't fix is usually taken from those bands, and is only rough.", "The change that spin–orbit coupling makes to the gap is from HSE06 made self-consistent with it.", "Coordinates of k are in the reciprocal axes of the conventional cell."], "structure": {"cell": {"a": 7.597, "c": 14.003}, "sites": [["Rb", "2b", 0, 0, 0], ["Ca", "2c", "1/3", "2/3", 0.25], ["La", "2d", "2/3", "1/3", 0.25], ["Br", "12i", 0.0058, 0.3776, 0.1308]], "relaxed_in": "r²SCAN+rVV10", "starting_structure": "a calculated one from the Alexandria database"}, "values": {"band_gap_eV": 5.75, "gap_type": "indirect", "valence_top_at": "near k = (0.27, 0, 0)", "conduction_bottom_at": "M", "least_direct_gap_eV": 5.8, "least_direct_gap_at": "M", "band_gap_with_spin_orbit_eV": 5.64, "valence_top_with_spin_orbit_at": "Γ", "least_direct_gap_with_spin_orbit_eV": 5.71}, "ground_state": {"method": "r²SCAN+rVV10", "program": "dft", "energy_above_hull_meV_per_atom": 59, "band_gap_eV": 4.55, "magnetic_order": "none"}, "notes_on_the_results": {"notes": ["At their nearest, the two edges' k-points lie 0.22 Å⁻¹ apart."], "on_the_method": {"known_error": "In our tests on ten ionic halides to which it gave 4 to 6 eV, HSE06 was 1.1 to 2.6 eV narrower than the measured band gap."}}, "run_times": {"this_property": ["HSE06 single point with band energies (18 atoms, 12 k-points, bands at 3 k-points): 31 s on 16 vCPUs (Intel Xeon).", "r²SCAN+SOC single point with band energies (18 atoms, 12 k-points, with a search for the band edges over many further k-points): 27 s on 16 vCPUs (Intel Xeon).", "HSE06+SOC single point with band energies (18 atoms, 12 k-points, bands at 1 k-point): 84 s on 32 vCPUs (Intel Xeon).", "r²SCAN single point, 2 runs (18 atoms): 13 s (18 k-points) and 26 s (75 k-points) on 4 vCPUs (Intel Xeon).", "r²SCAN single point with band energies, 3 runs (18 atoms, 18 k-points): from 15 s (bands at 31 k-points) to 16 s (bands at 38 k-points) on 16 vCPUs (Intel Xeon), summing to 46 s.", "Together these used 75 vCPU-minutes."]}}